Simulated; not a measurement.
{"formula": "La3ONSe2", "space_group": "C2/m", "property": "Bader charges", "method": {"name": "r²SCAN, with Bader's analysis of the density", "program": "our DFT code", "known_error": "In our tests on over 100 crystals, our DFT code's and VASP's mean charges of an element differed by 0.01 e in the median, and by about 0.3 e at most, in perchlorates, where our DFT code's match a calculation with all the electrons."}, "notes": ["Sites are numbered by element in the order of the structure's list, and are given only where an element's atoms differ by 0.05 e or more.", "A Bader charge is not an oxidation state: in a salt it's usually smaller, and in an alloy it also counts how the atoms share the space.", "Our own script averages the atoms' charges, and gives any maximum of the density on a bond between two like atoms of a non-metal or metalloid to those atoms.", "The remaining notes are on the crystal's structure and ground state.", "The gap in r²SCAN is typically 20 to 30% too narrow, by our tests."], "values": {"mean_charges_e": {"La": 1.91, "O": -1.37, "N": -1.7, "Se": -1.33}, "charges_of_unlike_sites_e": {"La1": 1.97, "La2": 1.81, "La3": 1.96, "Se1": -1.3, "Se2": -1.36}, "mean_basin_volumes_Å3": {"La": 21.5, "O": 15.4, "N": 17.7, "Se": 36.1}}, "structure": {"cell": {"a": 16.218, "b": 4.165, "c": 10.097, "beta": 94.52}, "sites": [["La", "4i", 0.0327, 0, 0.2713], ["La", "4i", 0.2044, 0, 0.6738], ["La", "4i", 0.388, 0, 0.047], ["O", "4i", 0.4721, 0, 0.8539], ["N", "4i", 0.1047, 0, 0.8165], ["Se", "4i", 0.206, 0, 0.1553], ["Se", "4i", 0.3784, 0, 0.5126]], "relaxed_in": "r²SCAN", "starting_structure": "a calculated one, made by putting other elements into a structure from the Materials Project or the Crystallography Open Database and relaxing it with the learned potential PET-OMat"}, "ground_state": {"method": "r²SCAN", "program": "our DFT code", "energy_above_hull_meV_per_atom": 6, "magnetic_order": "none"}, "run_times": {"this_property": ["Our DFT code, r²SCAN single point with Bader charges (14 atoms, 120 k-points): 15 s on 16 vCPUs (AMD EPYC)."]}}